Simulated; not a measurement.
{"formula": "Mo2Te3S", "space_group": "P3m1", "property": "refractive index and optical absorption", "method": {"name": "r²SCAN+rVV10 by independent particles, moved to HSE06's gap, without excitons, local fields, phonons or spin–orbit coupling", "program": "dft", "known_error": "In our tests on 54 crystals with direct gaps over 1.2 eV, it missed the refractive index measured below the gap by 3% on average, while Abbe numbers were about a quarter too high, and absorption near the edge was often only half the measured."}, "notes": ["Local fields would lower the index and the absorption most for light polarised perpendicular to its layers. In our tests on four layered semiconductors, that index less the one within the layers was 0.2 to 0.6 too high, so a large birefringence may be half the real one, and a small one many times too small or of the wrong sign. If p, d or f levels of Te form a band edge, spin–orbit coupling mixes them, which can brighten a weak or forbidden transition, though not one that parity forbids."], "caution": "Some of these results are doubtful; see the notes after them.", "structure": {"cell": {"a": 3.444, "c": 13.727}, "sites": [["Mo", "1a", 0, 0, 0], ["Mo", "1b", "1/3", "2/3", 0.4751], ["Te", "1a", 0, 0, 0.3413], ["Te", "1a", 0, 0, 0.6083], ["Te", "1b", "1/3", "2/3", 0.8647], ["S", "1b", "1/3", "2/3", 0.1049]], "relaxed_in": "r²SCAN+rVV10", "starting_structure": "a calculated one from the Open Quantum Materials Database"}, "values": {"refractive_index_at_long_wavelengths": 3.91, "electronic_permittivity": 15.3, "refractive_index_at_589_nm": 5.24, "refractive_index_at_589_nm_by_polarisation": {"across c": 5.75, "along c": 4.02}, "birefringence_at_long_wavelengths": 0.834, "birefringence_at_589_nm": 1.729, "abbe_number": null, "onset_of_direct_absorption_at_1_per_μm_eV": 1.48, "onset_above_band_gap_eV": 0.9, "onset_of_direct_absorption_at_10_per_μm_eV": 1.56, "direct_absorption_at_589_nm_per_μm": 24, "efficiency_of_an_ideal_solar_cell_0.5_μm_thick_by_direct_absorption_percent": 9.7}, "ground_state": {"method": "r²SCAN+rVV10", "program": "dft", "energy_above_hull_meV_per_atom": 52, "magnetic_order": "none"}, "notes_on_the_results": {"notes": ["Every transition is moved up by 0.26 eV, which makes the least direct gap 0.81 eV, as in HSE06. The band gap in HSE06 is 0.58 eV, and without phonons nothing is absorbed between the two.", "The transition across r²SCAN+rVV10's least direct gap, at K, is weak: its Kane energy 2|p|²/m is 0.02 eV, as a mean over polarisations (0.03 across c and 0.00 along c). The first transition at that point whose mean Kane energy is 1 eV or more lies 0.74 eV higher.", "Direct absorption that is under 1 per μm, but can still matter in a thick piece, begins at the least direct gap of 0.81 eV.", "The polarisations' onsets lie close together: their spread, from where one reaches 1 per μm to where all do, is 0.05 eV.", "Up to 8 eV, the mean ε₂, smoothed by 0.1 eV, has peaks of 20 at 2.2 eV and 19 at 3.8 eV.", "Light of 589 nm lies above the direct gap, so the index there is the real part of a complex one, which we haven't tested and which can change fast with the wavelength. The mean index doesn't rise from 656 nm to 486, where it is 4.79 and 4.19, so it has no Abbe number.", "Sunlight (AM1.5G) offers 63.3 mA/cm² above the band gap of 0.58 eV, of which a film 500 nm thick on a mirror, with no reflection at its front, absorbs 35.2 by direct transitions. With only the radiative loss of a perfect absorber with that gap, a film's efficiency would be 9.7%.", "Spin–orbit coupling, which is left out, narrows the least direct gap by 0.20 eV, and may move the onsets by as much. A solar cell's efficiency could be far from this one.", "The onsets share the error of HSE06's gap. In our tests on 27 semiconductors to which it gave under 1 eV, HSE06 missed the measured gap by 0.2 eV on average.", "The remaining notes are on the crystal's structure and ground state.", "In r²SCAN+rVV10, a gap as narrow as this crystal's is often half the real one, or less."]}, "run_times": {"this_property": ["HSE06 single point with band energies, 2 runs (6 atoms, 144 k-points, bands at 4 k-points): 35 to 41 s each on 16 vCPUs (AMD EPYC).", "HSE06 single point (6 atoms, 144 k-points): 16 s on 16 vCPUs (AMD EPYC).", "r²SCAN+rVV10 single point with independent-particle optics (6 atoms, 300 k-points, 78 bands, k·p interpolation between the k-points): 36 s on 4 vCPUs (AMD EPYC).", "r²SCAN+rVV10 single point with independent-particle optics (6 atoms, 300 k-points, 1 k-point for the optics, 20 empty bands): 25 s on 4 vCPUs (AMD EPYC).", "Together these used 29 vCPU-minutes."]}}